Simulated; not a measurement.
{"material": "amorphous SiO₂/largely crystalline HfO₂ with an oxide layer of V, at 3.6×10¹⁴ cations/cm²", "family": "thinner and thicker dipole layers between amorphous silica and largely crystalline hafnia", "design": {"dopant": "V", "codopant": null, "share": 50, "cations": 4}, "added_cations_1e14_per_cm2": {"V": 3.63}, "method": "Learned potentials made this structure. NEP89 quenched the two films, and PET-MAD relaxed them, and then, with every mass set to 25 u, melted the middle of the stack at 5000 K, held it at 3200 K for 4.5 ps, cooled it to 1400 K in 9 ps and then to 100 K, and relaxed it. r²SCAN at 500 eV (PAW, Γ point, dipole correction) then relaxed it for up to 12 steps, towards 0.12 eV/Å. Atoms tagged 0 stayed where the potentials put them, and those tagged 2 moved as one body. The undoped stacks' and crystalline oxides' values were calculated beforehand in the DFT code, with the same PAW files. A threshold shift is the vacuum step of a blank, which is the same stack with a layer of HfO₂, less this stack's. The blank's layer has as many cations as this one. What HSE06 adds to the blank is taken from a blank with eight. No cell was tested for whether bonds still join the silica to the hafnia.", "check_against_measurements": "At this dose the method failed its check. With La, Al and Y, mean shifts from the blank were 0.165 V off, where predicting no shift gives 0.166, though the three came out in the measured order. From the stack with no layer, which wasn't the check's zero, they were 0.05 V off. The measured values were interpolated or scaled from other doses, and the other elements and quantities are unchecked at this one. No measured shift was compared for V.", "limits": "There is no silicon channel, gate metal or fixed charge, and the layer was put at the interface by hand. The potentials have no explicit long-range electrostatics. PET-MAD's energies favour large dipoles more than r²SCAN's do, so it probably exaggerates differences between layers. The slab's free faces can set its gap. The melt's height is fixed by an assumed volume for each oxide, which the added thickness mostly repeats.", "note": "This is one small glass. Its step scatters from glass to glass by 0.6 to 1.2 V, depending on the layer, so only the mean of many is a prediction. A state's shares are as the DFT code divides it among the atoms, and another division would give other shares.", "zero_of_the_shifts": "The blank only adds HfO₂ to HfO₂, which should shift nothing, yet its vacuum step lies 0.21 ± 0.05 V from that of the stack with no layer, for an unknown cause. So the zero of these shifts is unsure by about that much, and those from the blank were mostly more negative than the measured ones. This layer's mean shift is negative from the blank and positive from the stack with no layer, so the calculation doesn't show which way it moves a threshold.", "threshold_shift_of_all_cells_V": {"mean": -0.183, "standard_error": 0.064, "cells": 127, "mean_from_the_stack_with_no_layer": 0.032}, "r2SCAN": {"vacuum_step_hafnia_less_silica_eV": -1.017, "slab_gap_eV": 2.346, "highest_filled_state_shares": {"O": 0.95, "Si": 0.0, "Hf": 0.05, "V": 0.0}, "lowest_empty_state_shares": {"O": 0.26, "Si": 0.01, "Hf": 0.03, "V": 0.7}, "threshold_shift_V": -0.554, "largest_force_left_eV_per_angstrom": 0.058, "dopants": {"V": {"effective_coordination_number": 3.62, "oxygen_bond_angstrom": 1.707, "share_of_its_oxygens_on_Si": 0.2, "share_of_its_oxygens_on_Hf": 0.53}}, "Si_O_Si_bridges": 45, "oxygens_on_one_Si": 6, "O_O_bonds": 0}, "structure_from_the_learned_potentials": {"cell_angstrom": [10.5, 10.5, 28.0], "elements": "O O O O O Si Si O O O O O O O Si O O Si O O O Si Si Si Si O O Si O O O Si O Si O O O O O O O Si O O O Si O Si O O Si Si O O Si O Si O O Si Si O O O Si O Si O O Si O Si Hf Hf Hf Hf Hf O O O O Hf O O Hf O Hf Hf Hf O O O O Hf O Hf O O O O O O O O O O O O O O O Hf Hf O Hf O Hf O O O Hf O Hf O O O O Hf O Hf O Hf Hf Hf O O O O O O O O O Hf O O V O O V O V O O V O O O", "tags": "11101111001111100001111010001011000001101101100001000001001011000110000121212121212221212211122211122221221121121221221211112211111121221221221111111111111111", "positions_angstrom": [[1.933, 9.9, 15.266], [2.158, 7.755, 10.419], [2.063, 4.749, 10.097], [6.349, 4.383, 5.763], [6.963, 8.906, 9.402], [1.512, 7.457, 11.858], [1.998, 4.656, 11.717], [5.37, 6.709, 11.932], [3.03, 7.819, 6.116], [0.044, 4.913, 8.494], [10.358, 0.429, 9.692], [3.4, 1.325, 12.348], [8.022, 9.975, 11.705], [7.044, 4.725, 11.516], [2.844, 1.294, 10.814], [4.617, 9.996, 6.284], [5.6, 1.878, 5.77], [1.66, 4.864, 8.55], [2.139, 3.711, 7.518], [2.236, 6.121, 12.364], [7.808, 7.321, 11.427], [6.576, 3.142, 11.715], [2.465, 8.97, 9.418], [7.954, 4.515, 6.028], [6.605, 6.209, 11.002], [3.749, 8.804, 8.464], [10.024, 2.492, 7.449], [2.183, 3.877, 5.897], [6.216, 2.739, 10.178], [4.959, 3.397, 7.843], [10.437, 7.268, 11.974], [10.413, 1.771, 10.548], [3.728, 3.622, 5.467], [8.817, 10.15, 6.164], [9.662, 0.844, 5.432], [1.021, 2.878, 5.302], [1.15, 9.013, 8.462], [5.446, 2.953, 12.844], [6.444, 6.429, 9.385], [2.187, 6.271, 7.955], [0.636, 4.066, 12.394], [3.874, 2.703, 13.147], [5.723, 0.973, 8.242], [9.451, 8.523, 9.917], [2.64, 10.265, 10.357], [6.803, 7.678, 8.314], [1.872, 5.429, 5.488], [10.202, 9.527, 8.946], [5.679, 7.827, 7.146], [1.477, 2.151, 10.643], [5.149, 3.364, 6.215], [10.038, 2.383, 5.821], [9.385, 9.998, 7.665], [8.171, 4.303, 7.643], [5.798, 0.552, 6.66], [3.812, 1.992, 9.744], [9.48, 3.697, 8.391], [8.848, 3.365, 5.281], [10.002, 1.271, 12.025], [4.233, 8.568, 6.95], [8.031, 8.771, 10.635], [9.481, 2.953, 9.867], [7.244, 10.468, 6.28], [8.555, 5.945, 5.511], [9.135, 7.288, 6.23], [3.264, 3.853, 12.205], [5.196, 2.295, 9.017], [8.223, 7.359, 7.589], [0.26, 7.228, 6.408], [1.817, 6.752, 6.444], [8.934, 8.699, 5.429], [8.563, 0.797, 12.587], [0.9, 1.421, 22.282], [4.932, 4.983, 18.614], [3.495, 3.172, 21.198], [2.462, 6.864, 17.331], [8.743, 6.671, 21.174], [3.843, 3.184, 19.128], [2.378, 4.92, 20.902], [8.967, 6.644, 19.054], [7.623, 4.922, 20.89], [9.088, 7.223, 13.445], [4.866, 3.176, 22.671], [7.308, 10.166, 22.708], [6.16, 1.42, 22.294], [6.233, 10.22, 19.087], [3.496, 6.673, 21.195], [9.859, 4.848, 18.41], [8.741, 10.171, 21.173], [2.052, 3.169, 22.719], [9.129, 10.176, 19.045], [3.527, 6.698, 19.041], [5.109, 5.879, 14.57], [6.16, 4.921, 22.291], [10.11, 3.171, 22.649], [0.904, 4.919, 22.284], [0.833, 3.259, 17.888], [3.45, 4.986, 17.067], [0.589, 6.315, 17.71], [4.905, 1.428, 20.712], [4.905, 8.422, 20.711], [7.309, 6.672, 22.705], [2.05, 6.672, 22.711], [1.429, 8.637, 18.101], [7.624, 8.421, 20.887], [10.152, 1.425, 20.693], [3.687, 10.282, 19.013], [6.172, 3.524, 18.009], [10.153, 8.425, 20.694], [7.134, 7.537, 13.985], [3.412, 2.768, 14.684], [6.162, 8.419, 22.289], [10.024, 8.262, 18.505], [7.308, 3.172, 22.707], [0.904, 8.422, 22.282], [6.049, 6.581, 18.584], [3.493, 10.174, 21.194], [4.864, 10.174, 22.666], [9.226, 9.111, 16.808], [2.049, 10.172, 22.715], [2.57, 10.174, 17.314], [0.736, 0.557, 17.124], [4.955, 1.52, 18.568], [8.795, 1.482, 16.967], [10.111, 6.672, 22.649], [4.864, 6.673, 22.671], [2.24, 7.157, 15.231], [5.25, 8.396, 18.503], [9.393, 5.446, 14.15], [7.505, 10.284, 17.562], [2.006, 8.662, 12.852], [2.543, 3.312, 16.456], [8.741, 3.172, 21.174], [10.164, 1.631, 18.491], [2.377, 1.424, 20.899], [10.152, 4.92, 20.696], [3.412, 1.533, 17.12], [2.379, 8.425, 20.901], [4.903, 4.926, 20.711], [7.014, 3.165, 15.316], [10.108, 10.177, 22.648], [7.624, 1.421, 20.896], [10.152, 8.481, 14.453], [10.134, 10.186, 15.403], [8.63, 4.356, 16.954], [6.475, 8.764, 16.995], [5.497, 7.134, 13.699], [7.672, 2.094, 12.25], [8.748, 0.312, 14.112], [7.494, 2.982, 16.787], [6.302, 1.303, 17.066], [0.061, 4.124, 14.104], [1.301, 4.378, 15.268], [8.954, 3.113, 19.132], [2.673, 8.543, 14.429], [4.379, 8.516, 14.142], [9.957, 2.698, 14.491], [3.746, 8.493, 17.004]]}, "structure_after_r2SCAN": {"cell_angstrom": [10.5, 10.5, 28.0], "elements": "O O O O O Si Si O O O O O O O Si O O Si O O O Si Si Si Si O O Si O O O Si O Si O O O O O O O Si O O O Si O Si O O Si Si O O Si O Si O O Si Si O O O Si O Si O O Si O Si Hf Hf Hf Hf Hf O O O O Hf O O Hf O Hf Hf Hf O O O O Hf O Hf O O O O O O O O O O O O O O O Hf Hf O Hf O Hf O O O Hf O Hf O O O O Hf O Hf O Hf Hf Hf O O O O O O O O O Hf O O V O O V O V O O V O O O", "tags": "11101111001111100001111010001011000001101101100001000001001011000110000121212121212221212211122211122221221121121221221211112211111121221221221111111111111111", "positions_angstrom": [[1.852, 10.119, 15.017], [2.185, 7.713, 10.366], [2.069, 4.763, 10.083], [6.349, 4.383, 5.763], [6.948, 8.931, 9.363], [1.527, 7.447, 11.803], [2.052, 4.69, 11.696], [5.349, 6.829, 11.915], [3.03, 7.819, 6.116], [0.044, 4.913, 8.494], [10.352, 0.435, 9.677], [3.345, 1.356, 12.349], [7.938, 10.053, 11.617], [6.961, 4.79, 11.525], [2.82, 1.29, 10.808], [4.617, 9.996, 6.284], [5.6, 1.878, 5.77], [1.66, 4.864, 8.55], [2.139, 3.711, 7.518], [2.285, 6.148, 12.355], [7.802, 7.366, 11.398], [6.523, 3.203, 11.687], [2.467, 8.966, 9.414], [7.954, 4.515, 6.028], [6.565, 6.275, 11.004], [3.749, 8.804, 8.464], [10.024, 2.492, 7.449], [2.183, 3.877, 5.897], [6.167, 2.799, 10.156], [4.959, 3.397, 7.843], [10.459, 7.207, 11.913], [10.398, 1.768, 10.538], [3.728, 3.622, 5.467], [8.817, 10.15, 6.164], [9.662, 0.844, 5.432], [1.021, 2.878, 5.302], [1.15, 9.013, 8.462], [5.437, 2.901, 12.832], [6.421, 6.452, 9.385], [2.187, 6.271, 7.955], [0.707, 4.072, 12.379], [3.848, 2.749, 13.11], [5.723, 0.973, 8.242], [9.44, 8.544, 9.928], [2.625, 10.255, 10.361], [6.803, 7.678, 8.314], [1.872, 5.429, 5.488], [10.202, 9.527, 8.946], [5.679, 7.827, 7.146], [1.457, 2.148, 10.63], [5.149, 3.364, 6.215], [10.038, 2.383, 5.821], [9.385, 9.998, 7.665], [8.171, 4.303, 7.643], [5.798, 0.552, 6.66], [3.79, 1.963, 9.725], [9.48, 3.697, 8.391], [8.848, 3.365, 5.281], [9.969, 1.248, 12.011], [4.233, 8.568, 6.95], [8.003, 8.816, 10.598], [9.47, 2.955, 9.864], [7.244, 10.468, 6.28], [8.555, 5.945, 5.511], [9.135, 7.288, 6.23], [3.348, 3.883, 12.081], [5.171, 2.291, 9.01], [8.223, 7.359, 7.589], [0.26, 7.228, 6.408], [1.817, 6.752, 6.444], [8.934, 8.699, 5.429], [8.473, 0.865, 12.501], [0.737, 1.668, 21.99], [4.812, 5.238, 18.337], [3.332, 3.418, 20.905], [2.313, 7.078, 17.08], [8.58, 6.918, 20.882], [3.622, 3.42, 18.769], [2.215, 5.167, 20.61], [8.814, 6.891, 18.765], [7.46, 5.169, 20.597], [9.089, 7.24, 13.361], [4.702, 3.422, 22.378], [7.144, 10.412, 22.415], [5.996, 1.666, 22.001], [6.106, 10.466, 18.768], [3.332, 6.92, 20.902], [9.707, 5.102, 18.156], [8.578, 10.418, 20.881], [1.889, 3.416, 22.426], [8.957, 10.419, 18.755], [3.392, 6.949, 18.772], [5.046, 6.089, 14.573], [5.997, 5.168, 21.998], [9.947, 3.418, 22.357], [0.741, 5.165, 21.992], [0.701, 3.496, 17.688], [3.345, 5.253, 16.824], [0.438, 6.547, 17.429], [4.742, 1.674, 20.42], [4.742, 8.668, 20.418], [7.146, 6.918, 22.413], [1.887, 6.918, 22.419], [1.291, 8.849, 17.856], [7.461, 8.667, 20.594], [9.989, 1.671, 20.4], [3.554, 10.477, 18.754], [6.015, 3.717, 17.789], [9.99, 8.672, 20.402], [7.149, 7.602, 13.935], [3.315, 2.941, 14.603], [5.998, 8.665, 21.997], [9.881, 8.507, 18.23], [7.145, 3.419, 22.415], [0.741, 8.669, 21.99], [5.91, 6.831, 18.297], [3.33, 10.421, 20.901], [4.701, 10.421, 22.373], [9.125, 9.363, 16.536], [1.886, 10.418, 22.422], [2.428, 10.382, 17.072], [0.612, 0.787, 16.899], [4.85, 1.753, 18.28], [8.638, 1.763, 16.725], [9.948, 6.919, 22.356], [4.701, 6.92, 22.378], [2.15, 7.345, 14.992], [5.101, 8.643, 18.214], [9.356, 5.419, 14.023], [7.356, 10.513, 17.217], [1.984, 8.75, 12.696], [2.462, 3.507, 16.414], [8.578, 3.419, 20.882], [9.993, 1.866, 18.231], [2.214, 1.67, 20.607], [9.989, 5.166, 20.404], [3.332, 1.688, 16.879], [2.216, 8.672, 20.609], [4.74, 5.173, 20.419], [6.912, 3.432, 15.067], [9.945, 10.424, 22.355], [7.46, 1.667, 20.604], [10.084, 8.652, 14.232], [10.087, 10.398, 15.146], [8.461, 4.62, 16.711], [6.313, 8.99, 16.685], [5.491, 7.302, 13.667], [7.697, 2.214, 12.14], [8.522, 0.43, 14.04], [7.358, 3.222, 16.547], [6.156, 1.538, 16.744], [0.058, 4.119, 14.046], [1.24, 4.578, 15.167], [8.797, 3.359, 18.852], [2.663, 8.742, 14.265], [4.376, 8.713, 13.982], [10.13, 2.611, 14.484], [3.593, 8.716, 16.713]]}, "run_times": ["melt and quench of 2 cells with the learned potential PET-MAD, 64 runs (158 atoms): 4,164 to 5,514 s each on 4 vCPUs (AMD EPYC).", "r²SCAN relaxation, 128 runs (158 atoms): 107 to 878 s each on 16 vCPUs (AMD EPYC, Intel Xeon).", "HSE06 single point, 4 runs (158 atoms): 490 to 1,251 s each on 16 vCPUs (AMD EPYC, Intel Xeon)."]}